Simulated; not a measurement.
{"series": "Permittivity and gap: anatase TiO₂ with 1 M for Ti and 1 Ta for Ti in 16 formula units, in the lowest arrangement found, stress-free", "what_changes": "M", "about": "These values are gathered from the members' own records, and the series may have further members that aren't given here. A pair of members is compared in the methods that have both. The methods disagree on it if two put it in opposite orders, each by more than any stated margin, and it's otherwise too close to tell if one is within that margin. Signs are counted likewise. A percentage is null where the mean size is within the margin. Agreement between methods doesn't show that they're right.", "quantities": [{"quantity": "1000 over the mean static permittivity"}, {"quantity": "the permittivity between fields of ±1 MV/cm along the most polarisable axis", "methods_and_checks": ["DFT in VASP at 0 K, in small ordered cells, from structures that the learned potential PET-MAD proposed. Each functional has its own relaxations. Of the checks against measurements that bear on such cells, r²SCAN+rVV10 passed none and missed 1, as the members' records say. A doped cell is one arrangement in one shape of cell, either of which can decide the sign of a change."], "agreement": {"margin": 2.2, "all methods": {"on_each_pair's_order": {"agree": 59, "disagree": 7, "too_close_to_tell": 12}}, "PBEsol against r²SCAN+rVV10": {"on_each_pair's_order": {"agree": 61, "disagree": 7, "too_close_to_tell": 10}, "mean_difference": 3.82, "mean_absolute_difference_as_percent_of_the_mean_size": 10.3}}}, {"quantity": "the gap, in eV", "methods_and_checks": ["DFT in VASP at 0 K, in small ordered cells, from structures that the learned potential PET-MAD proposed. Each functional has its own relaxations, but for the hybrids and any G₀W₀, which are on the r²SCAN+rVV10 structures. Of the checks against measurements that bear on such cells, HSE06 passed 1 and missed none, as the members' records say. A doped cell is one arrangement in one shape of cell, either of which can decide the sign of a change."], "agreement": {"margin": 0.02, "all methods": {"on_each_pair's_order": {"agree": 44, "disagree": 0, "too_close_to_tell": 34}}, "PBEsol against r²SCAN+rVV10": {"on_each_pair's_order": {"agree": 52, "disagree": 0, "too_close_to_tell": 26}, "mean_difference": -0.375, "mean_absolute_difference_as_percent_of_the_mean_size": 15.3}, "HSE06 against r²SCAN+rVV10": {"on_each_pair's_order": {"agree": 55, "disagree": 0, "too_close_to_tell": 23}, "mean_difference": 1.13, "mean_absolute_difference_as_percent_of_the_mean_size": 45.9}, "dielectric-dependent hybrid against r²SCAN+rVV10": {"on_each_pair's_order": {"agree": 45, "disagree": 0, "too_close_to_tell": 33}, "mean_difference": 1.04, "mean_absolute_difference_as_percent_of_the_mean_size": 42.3}}}]}